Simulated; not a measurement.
{"formula": "Pt2AuIn", "space_group": "Pmmm", "property": "electric field gradients and quadrupole couplings", "method": {"name": "r²SCAN", "program": "dft", "known_error": "These runs use's own PAW data, which differ from the ground state's."}, "notes": ["The gradients are for atoms at rest. Vzz is the tensor's principal value of largest size. A coupling is the size of eQVzz/h, for the isotope's tabulated quadrupole moment Q (Stone, IAEA, INDC(NDS)-0833, 2021).", "Spin–orbit coupling is left out, which can move the gradients at and beside Pt, Au and In. In our tests it moved some heavy elements' by next to nothing, and Bi's in Bi₂Se₃ by over half.", "We haven't compared a gradient at Pt with measurement, so the known error doesn't cover it."], "caution": "Some of these results are doubtful; see the notes after them.", "structure": {"cell": {"a": 3.001, "b": 3.823, "c": 5.877}, "sites": [["Pt", "2q", 0, 0, 0.2529], ["Au", "1f", 0.5, 0.5, 0], ["In", "1h", 0.5, 0.5, 0.5]], "relaxed_in": "r²SCAN", "starting_structure": "a calculated one from the Alexandria database"}, "values": {"sites": {"Pt": {"Vzz_1e21_V_per_m2": 9.87, "asymmetry": 0.7}, "Au": {"Vzz_1e21_V_per_m2": 8.31, "asymmetry": 0.62, "Vzz_axis": "along c (towards a neighbouring In)", "isotope": "197Au", "quadrupole_coupling_size_MHz": 110, "highest_NQR_line_MHz": 58.3}, "In": {"Vzz_1e21_V_per_m2": -5.34, "asymmetry": 0.43, "isotope": "115In", "quadrupole_coupling_size_MHz": 99.7, "highest_NQR_line_MHz": 16.4}}}, "ground_state": {"method": "r²SCAN", "program": "dft", "energy_above_hull_meV_per_atom": 78, "magnetic_order": "none"}, "notes_on_the_results": {"notes": ["By Löwdin's projections in the DFT code, Au's d orbitals hold 9.70 electrons, and dxy + dx²−y² − (dxz + dyz)/2 − dz² is +0.02, with z along the axis of Vzz. These counts move charge from anions to cations, so they compare only between sites with like neighbours, and to about 0.03 electron. A positive imbalance makes Vzz more positive, but uneven p orbitals, which aren't counted, often outweigh it.", "The gradient at Pt is what is left of large parts that cancel.", "The gradient at Au is less sure than the known error says. Those of linear gold(I) were 11 to 38% too small, and those of square-planar gold(III) up to 1.9 mm/s off, most of all where the measured one is near zero.", "At Pt and In, a coarser mesh of k-points may change the gradient by up to a quarter, or by 0.04 × 10²¹ V/m² where it is small.", "The remaining notes are on the crystal's structure and ground state.", "Another structure of this formula, one built by analogy with a form of Pt₂CuIn, in space group P4/mmm, lies 67 meV per atom below the crystal."]}, "run_times": {"this_property": ["r²SCAN single point with electric field gradients (4 atoms, 14,742 k-points): 3.1 min on 4 vCPUs (Intel Xeon).", "r²SCAN single point with electric field gradients on a coarser k-mesh as a check (4 atoms, 5,700 k-points): 75 s on 4 vCPUs (Intel Xeon).", "r²SCAN single point (4 atoms, 3,120 k-points): 44 s on 4 vCPUs (Intel Xeon).", "Together these used 20 vCPU-minutes."]}}